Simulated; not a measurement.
{"step": "CH3CHC* → CH2CHC* + H*", "face": "Ti₅Si₃(0001)", "about": "Part of a network of reactions for the thermal atomic layer deposition of Ti5Si3 on itself. The slab was cut from the crystal at rev-vdW-DF2's lattice (a = 7.444, c = 5.105 Å), and is 7.7 Å thick, with its lowest 53% of atoms held and Si and Ti outermost. In rev-vdW-DF2 it had the lowest surface energy of 13 endings of 3 low-index faces that aren't polar, each in its smallest cell, at chemical potentials midway between those of the film's equilibria with its two neighbouring solids. It's a magnet in rev-vdW-DF2, with up to 0.3 μB on an atom, and the learned potentials that proposed its structures take no spin. In rev-vdW-DF2's tests of this slab with Cl, CO and an adatom, a finer k-mesh than the energies' moved an energy of adsorption by up to 0.005 eV (0.2%), and more held layers by 0.08 eV (3.8%), where the percentages are of those energies' mean size. The moments lie in the slab's held underside, and the calculated crystal has none. They vary by a few μB a cell with the method and the k-mesh, at little cost in energy. r²SCAN+rVV10 would make the clean slab a stronger magnet, and 10 meV an atom lower than without spin, but that state isn't used.", "method": "Plane-wave PAW DFT in our DFT code. rev-vdW-DF2 made the structures and vibrations, from starts that learned potentials proposed, and r²SCAN+rVV10, optB88-vdW and RPBE are single points on those structures. optB88-vdW is close kin to rev-vdW-DF2, so their agreement shows little, and RPBE has no dispersion, so it binds large fragments too weakly. A star marks what is adsorbed. Each fragment is alone in its cell on a clean face, where a film that grows is crowded and rough. Energies are electronic, with no zero-point energy unless they say so. The slab is Ti54Si36, with its lowest 48 atoms held, in a cell of 1.44 nm² by 25 Å, with a dipole correction. Its k-mesh is 2×2 shifted for structures and 3×3 shifted for energies, which are extrapolated from a Gaussian smearing of 0.2 eV. Each energy had a search for lower electronic states. rev-vdW-DF2's also tested for a magnet, and the other methods have spin only where it found one. Wavenumbers are with the slab held still, so by the reduced mass the stretch of a bond to one of its atoms is too low, by up to about half where that atom is much the lighter. Reactants and products are each at their lowest found, and apart, from runs that aren't among those timed here. Atoms count as bonded within 1.22 times the sum of their covalent radii plus 0.1 Å, and hollows of different stacking aren't told apart.", "search": "The learned potential PET-MAD began 18 scans and 40 guesses with the bonds half made, and refined the lowest, which it also tried at 24 other places. Another learned potential climbed from 32 copies of the lowest tops. DFT tried 2 of the lowest paths, and a lower one may exist. Moves between sites and conformers are taken to be faster than the step. One calculator jumped between all these structures, which is the likely cause of any warning on its trajectory's energy.", "known_errors": ["Against 15 barriers of small molecules on Ru, Rh, Ir and NiAl, derived from measurements (three are those of functionals that match molecular beams, one of them RPBE), the mean absolute error was 0.41 eV (46% of the mean size) in rev-vdW-DF2, 0.50 (55%) in r²SCAN+rVV10, 0.35 (39%) in optB88-vdW and 0.16 (18%) in RPBE. On average rev-vdW-DF2 put the 7 from the gas 0.56 eV (77%) too low, the 5 splittings on the surface 0.29 eV (31%) too low and the 3 recombinations 0.28 eV (22%) too high. In rev-vdW-DF2, 29 differences between them of over 0.2 eV (0.87 on average) were 58% off, and 86% had the right sign. So rev-vdW-DF2 missed our pass mark (0.2 eV and 25%, with differences under 50% off and 85% right in sign). RPBE met it. Trends between faces are barely tested. No measured case had a halogen, a precursor or a large ligand, or was on Mo or a silicide.", "A random 162 steps were searched again on PET-MAD alone, about three times as hard and from another seed. In rev-vdW-DF2 its top was over 0.1 eV lower (about 14% of a typical barrier) in 24, and that much higher in 11. Only 10 of the lower ones were converged saddles that lead to the products, and those were at most 0.5 eV lower.", "As a test of the program alone, VASP made r²SCAN+rVV10 single points on the same structures for 1099 steps of smaller fragments without spin. Its barriers differed from our DFT code's by a mean 0.004 eV (0.6% of their mean size), and by at most 0.03."], "outcome": "The top is a saddle that was converged on DFT's forces, with a negative curvature along its mode. DFT relaxations from its two sides gave the structures before and after it. Those could stop at 0.05 eV/Å, so either may be a shelf and no true minimum.", "top_above_the_reactants_eV": {"rev-vdW-DF2": 0.66, "r²SCAN+rVV10": 0.69, "optB88-vdW": 0.67, "RPBE": 0.69, "range": "0.03 eV, 4% of their mean size (0.03 eV without RPBE)"}, "reaction_energy_eV": {"rev-vdW-DF2": -0.97, "r²SCAN+rVV10": -1.05, "optB88-vdW": -0.97, "RPBE": -0.87, "range": "0.18 eV, 19% of their mean size (0.08 eV without RPBE)", "signs": "agree"}, "rates": {"about": "By transition-state theory, at kT/h over the highest in free energy of the top and the two sides, with no tunnelling, diffusion or count of equivalent paths. Where two fragments meet, a constant is per site, and is to be multiplied by both coverages. The adsorbate's atoms vibrate harmonically on a rigid slab, with imaginary modes and those under 50 cm⁻¹ raised to that, which understates the entropy of what is loosely bound.", "°C": [200, 300, 400], "forward": {"rev-vdW-DF2_zero_point_change_to_the_top_eV": -0.16, "rev-vdW-DF2_prefactor_over_the_top_at_300_°C_per_s": "7.4e+12", "log10_rate_constant_per_s": {"rev-vdW-DF2": [7.5, 8.5, 9.2], "r²SCAN+rVV10": [7.2, 8.2, 9.0], "optB88-vdW": [7.3, 8.3, 9.1], "RPBE": [7.2, 8.2, 9.0], "range": [0.3, 0.3, 0.2], "range_without_RPBE": [0.3, 0.3, 0.2]}}, "backward": {"rev-vdW-DF2_zero_point_change_to_the_top_eV": -0.05, "rev-vdW-DF2_prefactor_over_the_top_at_300_°C_per_s": "1.8e+13", "log10_rate_constant_per_s": {"rev-vdW-DF2": [-3.6, -0.6, 1.5], "r²SCAN+rVV10": [-4.8, -1.6, 0.7], "optB88-vdW": [-3.8, -0.7, 1.4], "RPBE": [-2.9, 0.0, 2.0], "range": [1.9, 1.6, 1.3], "range_without_RPBE": [1.2, 1.0, 0.8]}}}, "in_rev-vdW-DF2": {"apart": {"CH3CHC*": "C to 1 Si and 3 Ti; C to 2 Ti; C to 1 Ti", "CH2CHC*": "C to 1 Si and 3 Ti; C to 2 Ti; C to 1 Ti", "H*": "H to 3 Ti"}, "along_the_path": {"before": {"eV_against_the_top_on_the_structures_mesh": -0.63, "parting_C4–H6_Å": 1.13, "bonded": "C to 3 Ti; C to 2 Ti"}, "top": {"eV_against_the_top_on_the_structures_mesh": 0.0, "parting_C4–H6_Å": 1.78, "bonded": "C to 3 Ti; C to 2 Ti; C to 1 Ti; H to 1 Si and 1 Ti"}, "after": {"eV_against_the_top_on_the_structures_mesh": -0.01, "parting_C4–H6_Å": 2.07, "bonded": "C to 3 Ti; C to 2 Ti; C to 1 Ti; H to 1 Si and 1 Ti"}}, "at_the_top": {"bonds_to_the_slab_Å": {"C1–Ti(s)": [1.92, 2.22, 2.24], "C2–Ti(s)": [2.31, 2.56], "C4–Ti(s)": [2.34], "H6–Si(s)": [1.79], "H6–Ti(s)": [1.82]}, "own_bonds_Å": {"C1–C2": 1.4, "C2–H3": 1.12, "C2–C4": 1.43, "C4–H5": 1.09, "C4–H7": 1.09}, "bader_charge_e": -1.61, "bader_charges_e": {"C1": -0.99, "C2": -0.2, "H3": 0.0, "C4": -0.16, "H5": 0.05, "H6": -0.36, "H7": 0.06}, "work_function_eV": {"clean": 4.54, "with_it": 4.38}, "d_band_centre_of_the_bonded_atoms_when_clean_eV": 0.95, "moment_of_the_cell_μB": {"clean": 2.07, "with_it": 1.44}, "largest_move_of_a_slab_atom_Å": 0.28, "wavenumbers_cm-1": "413i 103 193 291 323 381 410 499 562 760 816 969 1002 1145 1206 1382 1397 1431 2741 3017 3108", "structure_Å": "C1 0.00 0.00 1.00; C2 -0.91 -0.67 1.82; H3 -1.94 -0.26 2.01; C4 -0.63 -1.98 2.33; H5 -1.40 -2.50 2.90; H6 -0.56 -3.34 1.19; H7 0.40 -2.16 2.66; Ti(s) -0.30 -1.99 0.01; Ti(s) -1.74 0.66 -0.20; Ti(s) 1.33 0.76 -0.16; Si(s) -0.25 -4.70 0.06"}}, "doubts": ["Some of these results are doubtful; see the notes after them."], "notes_on_the_results": {"doubts": ["CH3CHC* has no spin in r²SCAN+rVV10, which would make the slab a stronger magnet. Its energy includes rev-vdW-DF2's change with spin less the clean slab's, of -0.01 eV.", "CH3CHC* had the program's warning on its electronic state: unconfirmed state.", "CH2CHC* has no spin in r²SCAN+rVV10, which would make the slab a stronger magnet. Its energy includes rev-vdW-DF2's change with spin less the clean slab's, of -0.01 eV.", "CH2CHC* had the program's warning on its electronic state: unconfirmed state.", "H* has no spin in r²SCAN+rVV10, which would make the slab a stronger magnet. Its energy includes rev-vdW-DF2's change with spin less the clean slab's, of -0.03 eV.", "H* had the program's warning on its electronic state: changed order, unconfirmed state.", "The top has no spin in r²SCAN+rVV10, which would make the slab a stronger magnet. Its energy includes rev-vdW-DF2's change with spin less the clean slab's, of -0.02 eV.", "The top had the program's warning on its electronic state: unconfirmed state."]}, "run_times": ["a search for a fragment's poses with the learned potential PET-MAD (97 atoms): 482 s on 16 vCPUs (Intel Xeon).", "a search for a step's saddles with the learned potential PET-MAD (97 atoms): 1,330 s on 16 vCPUs (Intel Xeon).", "rev-vdW-DF2 search for a saddle and its ends in our DFT code, with the learned potential PET-MAD choosing the steps, 2 runs (97 atoms): 1,502 to 1,510 s each on 16 vCPUs (AMD EPYC).", "rev-vdW-DF2 relaxation of a slab in our DFT code (90 atoms): 360 s on 16 vCPUs (AMD EPYC).", "rev-vdW-DF2 single point on a slab in our DFT code, with a search for lower electronic states, 5 runs (90 to 97 atoms): 38 to 9,352 s each on 16 vCPUs (AMD EPYC, Intel Xeon).", "r²SCAN+rVV10 single point on a slab in our DFT code, with a search for lower electronic states, 2 runs (90 to 97 atoms): 224 to 334 s each on 16 vCPUs (AMD EPYC, Intel Xeon).", "optB88-vdW single point on a slab in our DFT code, with a search for lower electronic states, 2 runs (90 to 97 atoms): 889 to 1,614 s each on 16 vCPUs (AMD EPYC, Intel Xeon).", "RPBE single point on a slab in our DFT code, with a search for lower electronic states, 2 runs (90 to 97 atoms): 869 to 1,175 s each on 16 vCPUs (AMD EPYC).", "searches for saddles and their ends with a learned potential, and not DFT (97 atoms): 19 s on one shared H100.", "rev-vdW-DF2 force constants of an adsorbate by finite differences in our DFT code, 2 runs (97 atoms): 1,052 to 1,286 s each on 16 vCPUs (AMD EPYC, Intel Xeon)."]}